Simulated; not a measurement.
{"formula": "Y2BiFeO7", "space_group": "Imma", "property": "magnetic ground state among collinear orders", "method": {"name": "r²SCAN+U (U = 2.5 eV on Fe)", "program": "dft", "known_error": "On oxides and halides with a U in our tests, it told rightly whether a magnet has a net moment or is an antiferromagnet in 158 of 184, missed measured ordered moments by 0.3 μB on average, and gave an order to 10 of 11 that really have none. Its competing phases and elements may have used one too. Put on one zero, their energies agreed within 0.13 meV per atom in nine of ten, but about one magnetic run in fifty ended in another state."}, "notes": ["The moments are spins alone, and a site's is that within a sphere whose radius is about 0.4 of its atom's shortest bond.", "A label such as O4 counts that element's sites, in the structure's order.", "The values with spin–orbit coupling rest on a further run, with no atom moved and the spins started along c. All the others leave it out.", "In our tests on oxides, the gap in r²SCAN with a U missed measured ones by 0.5 eV on average, and was about as often too wide as too narrow."], "caution": "Some of these results are doubtful; see the notes after them.", "structure": {"cell": {"a": 7.291, "b": 7.432, "c": 10.373}, "sites": [["Y", "4a", 0, 0, 0], ["Y", "4c", 0.25, 0.25, 0.25], ["Bi", "4b", 0, 0, 0.5], ["Fe", "4d", 0.25, 0.25, 0.75], ["O", "4e", 0, 0.25, 0.1243], ["O", "4e", 0, 0.25, 0.4034], ["O", "4e", 0, 0.25, 0.8293], ["O", "16j", 0.2165, 0.0379, 0.6265]], "relaxed_in": "r²SCAN+U (U = 2.5 eV on Fe)", "starting_structure": "a guess, made by putting other elements into another crystal's structure, and relaxing or resizing it with learned potentials"}, "values": {"magnetic_order": "antiferromagnetic", "kind_of_order_is_decided_in_this_method": true, "net_moment_μB_per_formula_unit": 0.0, "site_moments_μB": {"Fe": [3.99, -3.99], "O4": [0.06, -0.06]}, "with_spin_orbit": {"sizes_of_spin_moments_μB": {"Fe": 3.98}}, "without_it_on_the_same_k_points": {"sizes_of_spin_moments_μB": {"Fe": 3.99}}, "list_of_orders": [{"order": "the ground state's order (spins opposed in all of the Fe–Fe pairs at 3.65 Å, all at 6.38 Å and none at 7.42 Å)", "energy_meV_per_magnetic_atom": -67}, {"order": "spins opposed in all of the Fe–Fe pairs at 3.65 Å, half at 6.38 Å and all at 7.42 Å", "energy_meV_per_magnetic_atom": -62}, {"order": "spins opposed in all of the Fe–Fe pairs at 3.65 Å, none at 6.38 Å and none at 7.42 Å", "energy_meV_per_magnetic_atom": -57}, {"order": "spins opposed in half of the Fe–Fe pairs at 3.65 Å, half at 6.38 Å and none at 7.42 Å", "energy_meV_per_magnetic_atom": -35}, {"order": "parallel spins", "energy_meV_per_magnetic_atom": 0}]}, "ground_state": {"method": "r²SCAN+U", "program": "dft", "energy_above_hull_meV_per_atom": 20}, "notes_on_the_results": {"notes": ["By their coarse meshes of k-points, the list's energies can be several meV off.", "Spins are opposed in all of the Fe–Fe pairs at 3.65 Å. The spins form alternating (101) layers, 3.0 Å apart.", "This is the lowest state found from ten collinear starts. The list's distances and energies, per Fe, are from rougher runs with fewer k-points, on the structure relaxed from parallel spins. With the two compared states relaxed and with the full k-points, this state lies 71 meV per Fe below parallel spins. The list leaves out further states, from −34 up."]}}